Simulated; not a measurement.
{"formula": "SrAgZnGa2", "space_group": "I-4m2", "property": "Bader charges", "method": {"name": "r²SCAN, with Bader's analysis of the density", "program": "our DFT code", "known_error": "In our tests on over 100 crystals, our DFT code's and VASP's mean charges of an element differed by 0.01 e in the median, and by about 0.3 e at most, in perchlorates, where our DFT code's match a calculation with all the electrons."}, "notes": ["A Bader charge is not an oxidation state: in a salt it's usually smaller, and in an alloy it also counts how the atoms share the space.", "Our own script averages the atoms' charges, and gives any maximum of the density on a bond between two like atoms of a non-metal or metalloid to those atoms.", "Electrons between the atoms, as in an electride, count as an atom's unless the density has a maximum there."], "structure": {"cell": {"a": 4.464, "c": 10.564}, "sites": [["Sr", "2a", 0, 0, 0], ["Ag", "2c", 0, 0.5, 0.25], ["Zn", "2d", 0, 0.5, 0.75], ["Ga", "4e", 0, 0, 0.3788]], "relaxed_in": "r²SCAN", "starting_structure": "a calculated one from the Open Quantum Materials Database"}, "values": {"mean_charges_e": {"Sr": 1.39, "Ag": -0.56, "Zn": -0.14, "Ga": -0.34}, "mean_basin_volumes_Å3": {"Sr": 19.4, "Ag": 23.2, "Zn": 19.0, "Ga": 21.8}}, "ground_state": {"method": "r²SCAN", "program": "our DFT code", "energy_above_hull_meV_per_atom": 22, "magnetic_order": "none"}, "run_times": {"this_property": ["Our DFT code, r²SCAN single point with Bader charges (5 atoms, 864 k-points): 21 s on 4 vCPUs (AMD EPYC)."]}}